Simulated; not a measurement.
{"series": "Core levels after adsorption of RuO4 on H-ended Si", "what_changes": "the face", "about": "These values are gathered from the members' own records, and the series may have further members that aren't given here. A pair of members is compared in the methods that have both. The methods disagree on it if two put it in opposite orders, each by more than any stated margin, and it's otherwise too close to tell if one is within that margin. Signs are counted likewise. A percentage is null where the mean size is within the margin. Agreement between methods doesn't show that they're right.", "quantities": [{"quantity": "Ru 3d5/2 binding energy from the clean face's vacuum level, in eV", "methods_and_checks": ["Plane-wave PAW DFT in VASP 6.6.1, as the difference of total energies with and without a core hole, corrected on a surface for the hole's periodic images. Each functional takes the same structure, which r²SCAN+rVV10 in our DFT code relaxed, mostly from a learned potential's proposal. Each element's binding energies are tied to one measured line, so the functionals' agreement on their size shows little, and it's their changes between members that test them. The runs have a frozen core, and on our test molecules r²SCAN's 2p shifts of Al, Si, P and S were on average 6 to 7% larger than all-electron PySCF's, by up to 0.6 eV, and some metals' were off by as large a share or more. A small shift whose initial- and final-state parts nearly cancel can be off by a larger one. A member with unlike atoms of an element gives the sort that its note names. Unless the quantity names an element, that atom can be of another element from one member to the next, as the one that binds comes first. Outside metals each face has its own zero, its vacuum level, so a change of binding energy between faces includes that of their potentials, and spectra wouldn't show it as it stands. Members can differ in their site and coverage, and their own records have the known errors."], "members": [{"member": "Si(110), with one H on each top Si atom", "note": "3d5/2 of Ru in RuO4, bonded to 4 O; its own record has a doubt; its sort is unchecked against measurements. Its energy was slow to settle, probably as electrons drifted into a level that the hole pulls down, so every functional's value may include some or all of that transfer.", "r²SCAN": 288.77, "HSE06": 289.41, "PBEsol": 288.22}, {"member": "Si(111), with one H on each top Si atom", "note": "3d5/2 of Ru in RuO4, bonded to 4 O; its own record has a doubt; its sort is unchecked against measurements. Its energy was slow to settle, probably as electrons drifted into a level that the hole pulls down, so every functional's value may include some or all of that transfer.", "r²SCAN": 288.56, "HSE06": 289.1, "PBEsol": 287.93}], "agreement": {"margin": 0.1, "all methods": {"on_each_member's_sign": {"agree": 2, "disagree": 0}, "on_each_pair's_order": {"agree": 1, "disagree": 0}}, "HSE06 against r²SCAN": {"on_each_member's_sign": {"agree": 2, "disagree": 0}, "on_each_pair's_order": {"agree": 1, "disagree": 0}, "mean_difference": 0.59, "mean_absolute_difference_as_percent_of_the_mean_size": 0.2, "mean_absolute_difference_in_changes_between_members_as_percent_of_their_mean_size": 47.6}, "PBEsol against r²SCAN": {"on_each_member's_sign": {"agree": 2, "disagree": 0}, "on_each_pair's_order": {"agree": 1, "disagree": 0}, "mean_difference": -0.59, "mean_absolute_difference_as_percent_of_the_mean_size": 0.2, "mean_absolute_difference_in_changes_between_members_as_percent_of_their_mean_size": 38.1}}}, {"quantity": "shift from free RuO4's Ru bonded to 4 O, in eV", "methods_and_checks": ["Plane-wave PAW DFT in VASP 6.6.1, as the difference of total energies with and without a core hole, corrected on a surface for the hole's periodic images. Each functional takes the same structure, which r²SCAN+rVV10 in our DFT code relaxed, mostly from a learned potential's proposal. Each element's binding energies are tied to one measured line, so the functionals' agreement on their size shows little, and it's their changes between members that test them. The runs have a frozen core, and on our test molecules r²SCAN's 2p shifts of Al, Si, P and S were on average 6 to 7% larger than all-electron PySCF's, by up to 0.6 eV, and some metals' were off by as large a share or more. A small shift whose initial- and final-state parts nearly cancel can be off by a larger one. A member with unlike atoms of an element gives the sort that its note names. Unless the quantity names an element, that atom can be of another element from one member to the next, as the one that binds comes first. Outside metals each face has its own zero, its vacuum level, so a change of binding energy between faces includes that of their potentials, and spectra wouldn't show it as it stands. Members can differ in their site and coverage, and their own records have the known errors."], "members": [{"member": "Si(110), with one H on each top Si atom", "note": "3d5/2 of Ru in RuO4, bonded to 4 O; counted from free RuO4's Ru bonded to 4 O; its own record has a doubt; its sort is unchecked against measurements. Its energy was slow to settle, probably as electrons drifted into a level that the hole pulls down, so every functional's value may include some or all of that transfer.", "r²SCAN": -6.88, "HSE06": -6.8, "PBEsol": -6.63}, {"member": "Si(111), with one H on each top Si atom", "note": "3d5/2 of Ru in RuO4, bonded to 4 O; counted from free RuO4's Ru bonded to 4 O; its own record has a doubt; its sort is unchecked against measurements. Its energy was slow to settle, probably as electrons drifted into a level that the hole pulls down, so every functional's value may include some or all of that transfer.", "r²SCAN": -7.09, "HSE06": -7.11, "PBEsol": -6.91}], "agreement": {"margin": 0.1, "all methods": {"on_each_member's_sign": {"agree": 2, "disagree": 0}, "on_each_pair's_order": {"agree": 1, "disagree": 0}}, "HSE06 against r²SCAN": {"on_each_member's_sign": {"agree": 2, "disagree": 0}, "on_each_pair's_order": {"agree": 1, "disagree": 0}, "mean_difference": 0.03, "mean_absolute_difference_as_percent_of_the_mean_size": 0.7, "mean_absolute_difference_in_changes_between_members_as_percent_of_their_mean_size": 47.6}, "PBEsol against r²SCAN": {"on_each_member's_sign": {"agree": 2, "disagree": 0}, "on_each_pair's_order": {"agree": 1, "disagree": 0}, "mean_difference": 0.215, "mean_absolute_difference_as_percent_of_the_mean_size": 3.1, "mean_absolute_difference_in_changes_between_members_as_percent_of_their_mean_size": 33.3}}}, {"quantity": "O 1s binding energy from the clean face's vacuum level, in eV", "methods_and_checks": ["Plane-wave PAW DFT in VASP 6.6.1, as the difference of total energies with and without a core hole, corrected on a surface for the hole's periodic images. Each functional takes the same structure, which r²SCAN+rVV10 in our DFT code relaxed, mostly from a learned potential's proposal. Each element's binding energies are tied to one measured line, so the functionals' agreement on their size shows little, and it's their changes between members that test them. The runs have a frozen core, and on our test molecules r²SCAN's 2p shifts of Al, Si, P and S were on average 6 to 7% larger than all-electron PySCF's, by up to 0.6 eV, and some metals' were off by as large a share or more. A small shift whose initial- and final-state parts nearly cancel can be off by a larger one. A member with unlike atoms of an element gives the sort that its note names. Unless the quantity names an element, that atom can be of another element from one member to the next, as the one that binds comes first. Outside metals each face has its own zero, its vacuum level, so a change of binding energy between faces includes that of their potentials, and spectra wouldn't show it as it stands. Members can differ in their site and coverage, and their own records have the known errors."], "members": [{"member": "Si(110), with one H on each top Si atom", "note": "1s of O in RuO4, bonded to Ru, and to Si of the surface; its own record has a doubt; its sort is unchecked against measurements. Its energy was slow to settle, probably as electrons drifted into a level that the hole pulls down, so every functional's value may include some or all of that transfer. Its values, but for PBEsol's, are from a second start, which stops sooner, with less transfer of electrons, and where a transfer is real the first may be the better.", "HSE06": 535.82, "PBEsol": 535.9}, {"member": "Si(111), with one H on each top Si atom", "note": "1s of O in RuO4, bonded to Ru, and to Si of the surface; its own record has a doubt; its sort is unchecked against measurements. Its energy was slow to settle, probably as electrons drifted into a level that the hole pulls down, so every functional's value may include some or all of that transfer. Its values, but for PBEsol's, are from a second start, which stops sooner, with less transfer of electrons, and where a transfer is real the first may be the better.", "HSE06": 535.71, "PBEsol": 535.76}]}, {"quantity": "shift from free RuO4's O bonded to Ru, in eV", "methods_and_checks": ["Plane-wave PAW DFT in VASP 6.6.1, as the difference of total energies with and without a core hole, corrected on a surface for the hole's periodic images. Each functional takes the same structure, which r²SCAN+rVV10 in our DFT code relaxed, mostly from a learned potential's proposal. Each element's binding energies are tied to one measured line, so the functionals' agreement on their size shows little, and it's their changes between members that test them. The runs have a frozen core, and on our test molecules r²SCAN's 2p shifts of Al, Si, P and S were on average 6 to 7% larger than all-electron PySCF's, by up to 0.6 eV, and some metals' were off by as large a share or more. A small shift whose initial- and final-state parts nearly cancel can be off by a larger one. A member with unlike atoms of an element gives the sort that its note names. Unless the quantity names an element, that atom can be of another element from one member to the next, as the one that binds comes first. Outside metals each face has its own zero, its vacuum level, so a change of binding energy between faces includes that of their potentials, and spectra wouldn't show it as it stands. Members can differ in their site and coverage, and their own records have the known errors."], "members": [{"member": "Si(110), with one H on each top Si atom", "note": "1s of O in RuO4, bonded to Ru, and to Si of the surface; counted from free RuO4's O bonded to Ru; its own record has a doubt; its sort is unchecked against measurements. Its energy was slow to settle, probably as electrons drifted into a level that the hole pulls down, so every functional's value may include some or all of that transfer. Its values, but for PBEsol's, are from a second start, which stops sooner, with less transfer of electrons, and where a transfer is real the first may be the better.", "r²SCAN": -3.51, "HSE06": -3.55, "PBEsol": -3.51}, {"member": "Si(111), with one H on each top Si atom", "note": "1s of O in RuO4, bonded to Ru, and to Si of the surface; counted from free RuO4's O bonded to Ru; its own record has a doubt; its sort is unchecked against measurements. Its energy was slow to settle, probably as electrons drifted into a level that the hole pulls down, so every functional's value may include some or all of that transfer. Its values, but for PBEsol's, are from a second start, which stops sooner, with less transfer of electrons, and where a transfer is real the first may be the better.", "HSE06": -3.68, "PBEsol": -3.66}]}, {"quantity": "shift from the substrate's own line, of a surface atom that the species has changed, in eV", "methods_and_checks": ["Plane-wave PAW DFT in VASP 6.6.1, as the difference of total energies with and without a core hole, corrected on a surface for the hole's periodic images. Each functional takes the same structure, which r²SCAN+rVV10 in our DFT code relaxed, mostly from a learned potential's proposal. Each element's binding energies are tied to one measured line, so the functionals' agreement on their size shows little, and it's their changes between members that test them. The runs have a frozen core, and on our test molecules r²SCAN's 2p shifts of Al, Si, P and S were on average 6 to 7% larger than all-electron PySCF's, by up to 0.6 eV, and some metals' were off by as large a share or more. A small shift whose initial- and final-state parts nearly cancel can be off by a larger one. A member with unlike atoms of an element gives the sort that its note names. Unless the quantity names an element, that atom can be of another element from one member to the next, as the one that binds comes first. Outside metals each face has its own zero, its vacuum level, so a change of binding energy between faces includes that of their potentials, and spectra wouldn't show it as it stands. Members can differ in their site and coverage, and their own records have the known errors."], "members": [{"member": "Si(110), with one H on each top Si atom", "note": "2p3/2 of surface Si bonded to 2 Si, and to 2 O of the species; its sort is unchecked against measurements", "r²SCAN": 1.61, "HSE06": 1.65, "PBEsol": 1.42}, {"member": "Si(111), with one H on each top Si atom", "note": "2p3/2 of surface Si bonded to 2 Si, and to 2 O of the species; its sort is unchecked against measurements", "r²SCAN": 1.33, "HSE06": 1.36, "PBEsol": 1.14}], "agreement": {"margin": 0.1, "all methods": {"on_each_member's_sign": {"agree": 2, "disagree": 0}, "on_each_pair's_order": {"agree": 1, "disagree": 0}}, "HSE06 against r²SCAN": {"on_each_member's_sign": {"agree": 2, "disagree": 0}, "on_each_pair's_order": {"agree": 1, "disagree": 0}, "mean_difference": 0.035, "mean_absolute_difference_as_percent_of_the_mean_size": 2.4, "mean_absolute_difference_in_changes_between_members_as_percent_of_their_mean_size": 3.6}, "PBEsol against r²SCAN": {"on_each_member's_sign": {"agree": 2, "disagree": 0}, "on_each_pair's_order": {"agree": 1, "disagree": 0}, "mean_difference": -0.19, "mean_absolute_difference_as_percent_of_the_mean_size": 12.9, "mean_absolute_difference_in_changes_between_members_as_percent_of_their_mean_size": 0.0}}}]}